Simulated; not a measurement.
{"formula": "ZrTi2Te", "space_group": "Cmcm", "property": "plasma frequency and Fermi velocity", "method": {"name": "r²SCAN", "program": "The DFT code and BoltzTraP2 26.3.1", "known_error": "In our tests on 28 metals, its plasma frequencies missed the measured ones by 13% in the median and were mostly too high, most of all in the magnets Fe and FeSn, at 1.7 and 2.6 times the measured."}, "notes": ["BoltzTraP2 interpolated the bands from 4149 irreducible k-points. The sums over the Fermi surface are at 300 K, without spin–orbit coupling. The plasma frequency is Drude's, unscreened. All electrons are taken to have one mean free path λ, which isn't calculated. Correlations that make electrons heavier are left out.", "These are the figures of the magnetic order that is given, and can change much with that order.", "The remaining notes are on the crystal's structure and ground state.", "r²SCAN can give a metal moments that are too large, or that the real one lacks, and can choose the wrong order."], "structure": {"cell": {"a": 3.874, "b": 19.984, "c": 4.11}, "sites": [["Zr", "4c", 0, 0.1965, 0.25], ["Ti", "4c", 0, 0.5559, 0.25], ["Ti", "4c", 0, 0.9478, 0.25], ["Te", "4c", 0, 0.3429, 0.25]], "relaxed_in": "r²SCAN", "starting_structure": "a calculated one from the Alexandria database"}, "values": {"plasma_frequency_eV": 2.95, "rms_fermi_velocity_1e5_m_per_s": 3.4, "resistivity_times_mean_free_path_1e-16_ohm_m2": 20.3, "lowest_plasma_frequency_eV": 2.35, "highest_plasma_frequency_eV": 3.31, "resistivity_times_mean_free_path_along_best_axis_1e-16_ohm_m2": 16.8, "resistivity_times_mean_free_path_along_worst_axis_1e-16_ohm_m2": 30.5}, "ground_state": {"method": "r²SCAN", "program": "dft", "energy_above_hull_meV_per_atom": 4, "magnetic_order": "antiferromagnetic"}, "notes_on_the_results": {"notes": ["The plasma frequency is 3.31 eV along c, 3.12 along a and 2.35 along b, with a root mean square of 2.95. On their own k-mesh, these sums have 0.58 states per eV and atom at the Fermi level.", "The resistivity times λ is 16.8 × 10⁻¹⁶ Ω m² along c, 18.1 along a and 30.5 along b, with a harmonic mean of 20.3."]}, "run_times": {"this_property": ["r²SCAN single point with band energies, 13 runs (8 atoms, 560 k-points, spin-polarised): from 37 s (bands at 96 k-points) to 2.9 min (bands at 1,037 k-points) on 16 vCPUs (AMD EPYC), summing to 16 min.", "BoltzTraP2, band interpolation and Boltzmann transport, 4 runs (8 atoms, 12 bands): from 3 s (96 irreducible k-points) to 14 s (1,551 irreducible k-points) on 4 vCPUs (AMD EPYC), summing to 24 s.", "BoltzTraP2, band interpolation and Boltzmann transport (8 atoms, 12 bands, 4,149 irreducible k-points): 57 s on 32 vCPUs (AMD EPYC).", "Together these used 4.7 vCPU-hours."]}}